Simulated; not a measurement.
{"material": "amorphous Al₀.₇Ta₀.₃O₁.₈ on 4H-SiC", "family": "amorphous insulators on GaN and silicon carbide", "design": {"channel": "4H-SiC", "host": "Al", "guest": "Ta", "share": 0.3, "nitrogen": 0}, "what": "one cell of amorphous Al₀.₇Ta₀.₃O₁.₈", "formula": "Al28Ta12O72", "method": "Quenched from the melt with the learned potential PET-MAD, which also gave the vibrations, and relaxed with its cell in r²SCAN (our DFT code). The gap with vibrations is from one snapshot, so its difference from the gap at rest is noisy. A gap is at Γ. It passes over one filled level for every 20 anions, and up to as many empty ones that are spread over fewer than ten atoms. The number of empty levels that are passed over is 4 in r²SCAN, 3 in HSE06, and in dielectric-dependent PBE0 3 at rest and 4 in the snapshot. So those four gaps may not all end on the same level. With 3 empty levels passed over in each, and the same filled ones, the gaps would be 4.38, 5.57, 7.01 and 6.67 eV. Our DFT code is version 0.2.0, and VASP is version 6.6.1, in our patched build r10. PET-MAD gives forces in two ways, as the gradient of its energy and by a quicker direct prediction, which needn't agree with it. This cell was quenched with the gradient, and the glasses in the method's own check against measurements with the direct forces. The optical permittivity is from r²SCAN in VASP.", "check_against_measurements": {"summary": "Barriers for holes were compared with 18 photoemission values from three groups, mostly of simple oxides on GaN. A change of insulator within one group's values was 0.63 eV off, against 1.03 eV for predicting no change, but among the metal oxides alone it was hardly better than predicting no change. Barriers for electrons failed the same check (1.6 eV off, no better than no change), and oxynitrides, the interface's own dipole and the other properties are unchecked.", "properties": {"barrier for holes": {"bar": "missed, with an error in a change of 0.63 eV, where 0.5 was allowed and predicting no change gives 1.03", "least_change_taken_as_resolved": "0.65 eV"}}, "failed": {"barrier for electrons": "an error in a change of 1.63 eV, against a bar of 0.50 and 1.60 for predicting no change"}}, "known_limit": "Against 12 measured cases on GaN and SiC, ten of this method's conduction edges were within about 0.8 eV, as often high as low. MgO's was about 3 eV too low, and that of an oxide of Al and Ti 1.5 eV too high. So a change in the barrier for electrons between insulators was no better than predicting none.", "caveats": ["By our own rule, a cell is partly crystallised if its cations' strongest Bragg peak is over half a perfect crystal's. Glassy ones have 0.15 to 0.4 of it, and some lie between.", "The hybrid's gaps of these glasses can miss those of real films by about 2 eV either way. Silica's is 9.9 eV against a measured 8.9 (Afanas'ev and Stesmans, 2000), and MgO's barriers on GaN are 2.3 eV for holes and 0.1 for electrons, against a measured 1.2 and 2.8 (Supardan and colleagues, 2019)."], "quench_ps": 14.1, "partly_crystallised": false, "density_g_cm3": 4.67, "optical_permittivity_zz": 3.17, "gap_ev": {"r2scan": 4.639, "hse06": 5.574, "dielectric_dependent_pbe0": 7.006, "dielectric_dependent_pbe0_with_vibrations": 6.935}, "cations": {"Al": {"anions_around": 4.5, "median_bond_angstrom": 1.801}, "Ta": {"anions_around": 5.667, "median_bond_angstrom": 1.956}}, "largest_force_left_ev_angstrom": 0.03, "structure_from_learned_potential": {"lattice_angstrom": [[11.323, 0.0, 0.0], [0.0, 11.323, 0.0], [0.0, 0.0, 11.323]], "sites_fractional": [["O", 0.0869, 0.2031, 0.6463], ["O", 0.3151, 0.7483, 0.1685], ["O", 0.5115, 0.2525, 0.6549], ["Al", 0.5785, 0.115, 0.6269], ["O", 0.2187, 0.227, 0.8454], ["Ta", 0.9464, 0.2946, 0.1262], ["Al", 0.8711, 0.9144, 0.7635], ["O", 0.9556, 0.7279, 0.5276], ["Ta", 0.2241, 0.2178, 0.2559], ["O", 0.5152, 0.4525, 0.7307], ["O", 0.6167, 0.0681, 0.0789], ["O", 0.3898, 0.8277, 0.5853], ["O", 0.7654, 0.6808, 0.4437], ["O", 0.4254, 0.9132, 0.3447], ["O", 0.396, 0.514, 0.104], ["Ta", 0.6155, 0.5811, 0.4453], ["Al", 0.4647, 0.1126, 0.1063], ["Ta", 0.5965, 0.9809, 0.3657], ["O", 0.939, 0.9667, 0.634], ["Ta", 0.8994, 0.8019, 0.0899], ["O", 0.2248, 0.5746, 0.7407], ["Al", 0.4392, 0.9902, 0.866], ["Al", 0.336, 0.9047, 0.2148], ["Al", 0.3962, 0.7924, 0.4382], ["O", 0.0058, 0.0893, 0.8913], ["O", 0.9281, 0.821, 0.8829], ["O", 0.8984, 0.261, 0.7289], ["O", 0.4666, 0.6826, 0.7366], ["Al", 0.3925, 0.9741, 0.633], ["O", 0.4383, 0.9477, 0.1089], ["O", 0.2914, 0.3548, 0.5974], ["O", 0.052, 0.7506, 0.341], ["Al", 0.0441, 0.565, 0.0732], ["O", 0.696, 0.4999, 0.3203], ["O", 0.3982, 0.1111, 0.9612], ["O", 0.6665, 0.6049, 0.6092], ["Ta", 0.8599, 0.6665, 0.8399], ["O", 0.5375, 0.2606, 0.1317], ["Al", 0.7769, 0.1686, 0.7612], ["O", 0.7317, 0.111, 0.6223], ["O", 0.146, 0.5635, 0.2179], ["Al", 0.0975, 0.4609, 0.3649], ["O", 0.6886, 0.613, 0.8521], ["O", 0.5075, 0.6914, 0.4017], ["O", 0.1769, 0.7758, 0.6483], ["Ta", 0.8382, 0.414, 0.3471], ["Al", 0.2522, 0.4577, 0.1403], ["Al", 0.5845, 0.5888, 0.7383], ["Al", 0.3961, 0.6708, 0.0595], ["O", 0.0506, 0.7235, 0.1015], ["O", 0.7368, 0.9427, 0.4469], ["O", 0.5485, 0.8945, 0.9145], ["Ta", 0.8774, 0.0256, 0.4942], ["O", 0.4441, 0.3394, 0.9217], ["Al", 0.4459, 0.3827, 0.6028], ["Al", 0.222, 0.2038, 0.568], ["O", 0.9715, 0.9836, 0.3634], ["O", 0.8329, 0.1672, 0.0706], ["O", 0.913, 0.1805, 0.4775], ["O", 0.6257, 0.8747, 0.2391], ["O", 0.1668, 0.5638, 0.4973], ["O", 0.001, 0.3454, 0.289], ["O", 0.0191, 0.2981, 0.9789], ["O", 0.7957, 0.7857, 0.7133], ["Al", 0.9566, 0.2908, 0.5787], ["Al", 0.6858, 0.1917, 0.1581], ["O", 0.1728, 0.4991, 0.0054], ["O", 0.9309, 0.4607, 0.1103], ["O", 0.8274, 0.3797, 0.502], ["O", 0.2039, 0.1867, 0.4118], ["O", 0.5029, 0.0336, 0.7334], ["Ta", 0.0565, 0.2279, 0.8177], ["O", 0.3303, 0.9051, 0.7916], ["Al", 0.131, 0.5187, 0.8551], ["O", 0.3222, 0.7007, 0.9232], ["Ta", 0.1256, 0.7232, 0.5036], ["O", 0.9682, 0.9613, 0.1014], ["O", 0.6395, 0.1201, 0.2972], ["Ta", 0.3174, 0.7372, 0.7605], ["O", 0.2958, 0.0827, 0.6079], ["O", 0.0669, 0.386, 0.5141], ["O", 0.0782, 0.1553, 0.1884], ["O", 0.2754, 0.3015, 0.0922], ["Al", 0.3218, 0.2467, 0.9514], ["O", 0.2335, 0.3857, 0.2908], ["O", 0.0885, 0.4055, 0.7593], ["Al", 0.5017, 0.3964, 0.0612], ["O", 0.6313, 0.4682, 0.0413], ["Al", 0.9044, 0.7015, 0.3695], ["O", 0.7718, 0.91, 0.0325], ["O", 0.6712, 0.2454, 0.8376], ["O", 0.5123, 0.4586, 0.4878], ["O", 0.7887, 0.2993, 0.225], ["O", 0.8082, 0.6695, 0.0212], ["Al", 0.88, 0.0422, 0.9827], ["Al", 0.1664, 0.7361, 0.2328], ["Al", 0.8156, 0.6806, 0.5957], ["Al", 0.1671, 0.4543, 0.6253], ["O", 0.2536, 0.7565, 0.393], ["Al", 0.0502, 0.0004, 0.2303], ["O", 0.9466, 0.546, 0.3565], ["O", 0.887, 0.584, 0.7021], ["O", 0.553, 0.7112, 0.0596], ["O", 0.8502, 0.7696, 0.2373], ["O", 0.8036, 0.0328, 0.8396], ["Ta", 0.6046, 0.895, 0.0681], ["Al", 0.5453, 0.3156, 0.802], ["O", 0.3508, 0.1183, 0.2193], ["O", 0.5178, 0.0302, 0.5121], ["Al", 0.6622, 0.6092, 0.0104], ["O", 0.1802, 0.9157, 0.2235], ["O", 0.9989, 0.59, 0.9094]]}, "structure_after_r2scan": {"lattice_angstrom": [[11.289, -0.064, 0.122], [-0.064, 11.497, -0.083], [0.122, -0.083, 11.177]], "sites_fractional": [["O", 0.0874, 0.2044, 0.6422], ["O", 0.3152, 0.7484, 0.1657], ["O", 0.5139, 0.2548, 0.6506], ["Al", 0.5778, 0.1167, 0.6273], ["O", 0.2227, 0.2277, 0.8397], ["Ta", 0.9455, 0.2956, 0.1279], ["Al", 0.8725, 0.9094, 0.7634], ["O", 0.9554, 0.7236, 0.5304], ["Ta", 0.2239, 0.2233, 0.2558], ["O", 0.5174, 0.4508, 0.7347], ["O", 0.6168, 0.069, 0.0759], ["O", 0.389, 0.83, 0.5857], ["O", 0.7641, 0.6838, 0.444], ["O", 0.4231, 0.9125, 0.3438], ["O", 0.3957, 0.5146, 0.1031], ["Ta", 0.6132, 0.5849, 0.4448], ["Al", 0.465, 0.1148, 0.1059], ["Ta", 0.5952, 0.9826, 0.3633], ["O", 0.9374, 0.9639, 0.6313], ["Ta", 0.9025, 0.8035, 0.0898], ["O", 0.2241, 0.5733, 0.7383], ["Al", 0.4372, 0.9898, 0.8689], ["Al", 0.3359, 0.9012, 0.213], ["Al", 0.3963, 0.7925, 0.4366], ["O", 0.0097, 0.0897, 0.8907], ["O", 0.9317, 0.8186, 0.8819], ["O", 0.8988, 0.2564, 0.7316], ["O", 0.4645, 0.6788, 0.7277], ["Al", 0.3907, 0.9755, 0.6327], ["O", 0.4371, 0.9514, 0.1069], ["O", 0.2923, 0.3535, 0.5983], ["O", 0.0532, 0.751, 0.3433], ["Al", 0.0424, 0.5649, 0.0761], ["O", 0.6964, 0.5001, 0.3218], ["O", 0.3957, 0.1121, 0.9623], ["O", 0.6666, 0.6015, 0.6097], ["Ta", 0.8606, 0.6648, 0.8405], ["O", 0.5399, 0.2615, 0.1307], ["Al", 0.7782, 0.1623, 0.7637], ["O", 0.7317, 0.1064, 0.6229], ["O", 0.1447, 0.565, 0.2185], ["Al", 0.0971, 0.4633, 0.367], ["O", 0.6862, 0.6143, 0.8536], ["O", 0.5086, 0.6948, 0.3993], ["O", 0.1746, 0.7734, 0.6529], ["Ta", 0.8372, 0.4155, 0.3489], ["Al", 0.2502, 0.459, 0.1398], ["Al", 0.5823, 0.5881, 0.7403], ["Al", 0.3972, 0.6682, 0.0579], ["O", 0.0515, 0.7226, 0.102], ["O", 0.7349, 0.945, 0.4423], ["O", 0.5494, 0.896, 0.9088], ["Ta", 0.8753, 0.0267, 0.4944], ["O", 0.4465, 0.3373, 0.9229], ["Al", 0.4468, 0.3838, 0.6048], ["Al", 0.2271, 0.2029, 0.5701], ["O", 0.9713, 0.9838, 0.3616], ["O", 0.8345, 0.165, 0.072], ["O", 0.9131, 0.1795, 0.4771], ["O", 0.624, 0.8762, 0.2348], ["O", 0.1663, 0.5637, 0.4966], ["O", 0.0018, 0.3465, 0.2889], ["O", 0.0213, 0.297, 0.9798], ["O", 0.7964, 0.7814, 0.716], ["Al", 0.9567, 0.2897, 0.5787], ["Al", 0.6857, 0.192, 0.1569], ["O", 0.171, 0.4987, 0.0053], ["O", 0.9288, 0.4596, 0.1138], ["O", 0.8259, 0.377, 0.5038], ["O", 0.2067, 0.1923, 0.4136], ["O", 0.4976, 0.0387, 0.7345], ["Ta", 0.0593, 0.2267, 0.8163], ["O", 0.3295, 0.9026, 0.796], ["Al", 0.1304, 0.5178, 0.855], ["O", 0.3243, 0.6976, 0.922], ["Ta", 0.1258, 0.7207, 0.5051], ["O", 0.9721, 0.9609, 0.0994], ["O", 0.6386, 0.1211, 0.2971], ["Ta", 0.3171, 0.7375, 0.7593], ["O", 0.2919, 0.0791, 0.6071], ["O", 0.0648, 0.3884, 0.5152], ["O", 0.0798, 0.1546, 0.1904], ["O", 0.2728, 0.3047, 0.091], ["Al", 0.3222, 0.246, 0.9499], ["O", 0.2317, 0.3904, 0.2916], ["O", 0.0885, 0.4035, 0.7605], ["Al", 0.5031, 0.3959, 0.0626], ["O", 0.6313, 0.4717, 0.0437], ["Al", 0.9056, 0.7016, 0.3706], ["O", 0.7744, 0.9106, 0.0336], ["O", 0.6685, 0.2387, 0.8364], ["O", 0.5072, 0.4656, 0.4896], ["O", 0.7867, 0.3006, 0.2259], ["O", 0.8074, 0.672, 0.0237], ["Al", 0.8838, 0.0409, 0.9837], ["Al", 0.1662, 0.7351, 0.2317], ["Al", 0.814, 0.6765, 0.5965], ["Al", 0.1675, 0.4535, 0.6242], ["O", 0.2549, 0.7526, 0.3919], ["Al", 0.0542, 0.0018, 0.2284], ["O", 0.9459, 0.5466, 0.3595], ["O", 0.8836, 0.5804, 0.7016], ["O", 0.5519, 0.714, 0.0573], ["O", 0.8531, 0.7723, 0.2398], ["O", 0.8071, 0.0291, 0.8404], ["Ta", 0.6049, 0.8979, 0.0633], ["Al", 0.5485, 0.315, 0.8009], ["O", 0.3514, 0.1268, 0.2204], ["O", 0.5156, 0.0308, 0.5126], ["Al", 0.6614, 0.6111, 0.0134], ["O", 0.1811, 0.9149, 0.223], ["O", 0.9987, 0.5901, 0.9107]]}, "run_times": ["r²SCAN and HSE06 on the channel's crystal in our DFT code (8 atoms): 8 s on 16 vCPUs (Intel Xeon).", "melt and quench of the insulator on the channel with PET-MAD, 10 runs (292 atoms): 1,014 to 2,897 s each on 16 vCPUs (AMD EPYC, Intel Xeon).", "r²SCAN relaxation of the stack in our DFT code, 10 runs (388 atoms): 188 to 402 s each on 16 vCPUs (AMD EPYC, Intel Xeon).", "melt, quench and vibrations of the glass with PET-MAD, on its energy's gradient, 6 runs (112 atoms): 3,404 to 3,529 s each on 4 vCPUs (AMD EPYC).", "r²SCAN relaxation of the glass in our DFT code, 6 runs (112 atoms): 133 to 341 s each on 16 vCPUs (AMD EPYC, Intel Xeon).", "levels of the glass in our DFT code, once with HSE06 and twice with dielectric-dependent PBE0, 6 runs (112 atoms): 190 to 817 s each on 16 vCPUs (AMD EPYC, Intel Xeon)."]}